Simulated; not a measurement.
{"formula": "PbCo2(HPO3)3", "space_group": "Cm", "property": "surface energy and band edges", "of": {"face": "(1 1 1)", "terminations": ["Pb, with O at 0.33 Å beneath it as cut", "CoO, with H at 0.16 Å beneath it as cut"]}, "method": {"name": "r²SCAN+U (U = 2.3 eV on Co) on a slab", "program": "dft"}, "notes": ["The slab's two sides differ, so its energy and stress are their means, and any pair of numbers is in the order of the terminations.", "With a U, the d or f electrons at a face may have several states, and no other was sought.", "The slab is bare and stoichiometric. A learned potential (PET-OMat) chose its cut.", "The values leave out spin–orbit coupling.", "The remaining notes are on the crystal's structure and ground state.", "In our tests on oxides, the gap in r²SCAN with a U missed measured ones by 0.5 eV on average, and was about as often too wide as too narrow.", "r²SCAN+U can choose the wrong magnetic order, or give one to a crystal that really has none.", "With a U, an order of the d orbitals can distort a crystal far more than it really does."], "caution": "Some of these results are doubtful; see the notes after them.", "structure": {"cell": {"a": 9.234, "b": 5.329, "c": 9.027, "beta": 110.12}, "sites": [["Pb", "2a", 0, 0, 0], ["Co", "2a", 0.1275, 0, 0.3847], ["Co", "2a", 0.2406, 0, 0.7239], ["H", "2a", 0.4787, 0, 0.436], ["H", "2a", 0.5508, 0, 0.6505], ["H", "2a", 0.7778, 0, 0.3373], ["P", "2a", 0.4241, 0, 0.2713], ["P", "2a", 0.6064, 0, 0.8148], ["P", "2a", 0.8325, 0, 0.5021], ["O", "2a", 0.0087, 0, 0.5531], ["O", "2a", 0.2484, 0, 0.2227], ["O", "2a", 0.4686, 0, 0.8719], ["O", "4b", 0.205, 0.2645, 0.8712], ["O", "4b", 0.2681, 0.2604, 0.5511], ["O", "4b", 0.4892, 0.2399, 0.2245]], "relaxed_in": "r²SCAN+U (U = 2.3 eV on Co)", "starting_structure": "a measured one from the Crystallography Open Database", "slab": {"atoms": 180, "thickness_A": 18.7, "surface_cell": {"a": 5.33, "b": 20.92, "gamma": 90.0}}}, "values": {"mean_surface_energy_J_per_m2": null, "ionisation_energy_eV": null, "electron_affinity_eV": null}, "ground_state": {"method": "r²SCAN+U", "program": "dft", "energy_above_hull_meV_per_atom": 14, "magnetic_order": "antiferromagnetic"}, "notes_on_the_results": {"notes": ["As cut, the slab has an electric field inside, from a polar cut or from charge that passes between its sides, and it wasn't relaxed. Another termination of this face needn't have one. Such a field tilts a slab's levels, and makes its energy depend on its thickness. So its figures are unreliable, and none is given as a value.", "The cut breaks 9.0 Co–O (2.04 to 2.17 Å) and 1.8 Pb–O (2.48 Å) bonds per nm², besides 7.2 Pb–O (2.88 to 2.90 Å) contacts, for the two new faces together.", "The remaining notes are on the crystal's structure and ground state.", "The crystal's structure is within 0.1 Å of space group R3m.", "The crystal's relaxation began in space group R3m with 18 atoms in the primitive cell, and didn't keep that symmetry.", "The lowest calculated mixture of competing phases rests on the fitted energy of Co, with which that metal's compounds are usually off by 0.1 eV for each of its atoms, and seldom by over 0.3. Alloys and other metal-rich compounds of Co are left out in r²SCAN+U, and one of them might lower the mixture."], "on_the_method": {"known_error": "None applies, since it gives no value."}}, "run_times": {"this_property": ["The learned potential PET-OMat, first guess at the structure, which DFT may not use (36 atoms): 18 s on 4 vCPUs (AMD EPYC).", "The learned potential PET-OMat, screening and relaxations of candidate slabs, 10 runs: from 8 s (at most 96 atoms) to 19 min (at most 200 atoms, 9 faces) on 16 vCPUs, summing to 49 min.", "r²SCAN+U single point, 25 runs (spin-polarised): from 22 s (36 atoms, 60 k-points) to 22 min (108 atoms, 55 k-points, cell with vacuum) on 16 vCPUs (AMD EPYC), summing to 2.6 h.", "r²SCAN+U single point, 2 runs (180 atoms, 33 k-points, spin-polarised, cell with vacuum): 27 min each on 32 vCPUs (AMD EPYC).", "r²SCAN+U relaxation in a fixed cell, 5 runs (spin-polarised): from 61 s (36 atoms, 28 k-points, 7 steps) to 21 min (144 atoms, 2 k-points, cell with vacuum, 27 steps) on 16 vCPUs (AMD EPYC), summing to 55 min.", "r²SCAN+U single point with band energies, 2 runs (spin-polarised): 12 s (36 atoms, 16 k-points, bands at 1 k-point) and 10 min (180 atoms, 4 k-points, bands at 14 k-points, cell with vacuum) on 16 vCPUs (AMD EPYC).", "r²SCAN+U single point with band energies (36 atoms, 12 k-points, bands at 1 k-point, spin-polarised): 21 s on 4 vCPUs (AMD EPYC).", "HSE06 single point with band energies (36 atoms, 12 k-points, bands at 1 k-point, spin-polarised): 78 s on 16 vCPUs (AMD EPYC).", "HSE06 single point, with its SCF unconverged (108 atoms, 3 k-points, spin-polarised, cell with vacuum): 20 min on 32 vCPUs (AMD EPYC).", "HSE06 single point (108 atoms, 3 k-points, spin-polarised, cell with vacuum): 3.1 h on 32 vCPUs (AMD EPYC).", "Together these used 212 vCPU-hours.", "These runs were for 8 cuts of its faces together."]}}